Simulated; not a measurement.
{"series": "A molecule breaks one of a surface atom's bonds (the etchant: HF; the proton's relay: a group of the surface; the atom's end groups: F₂; the atom's bonds to the solid: 2; the kind of bond: one to the solid)", "what_changes": "the surface and its site", "about": "These values are gathered from the members' own records, and the series may have further members that aren't given here. A pair of members is compared in the methods that have both. The methods disagree on it if two put it in opposite orders, each by more than any stated margin, and it's otherwise too close to tell if one is within that margin. Signs are counted likewise. A percentage is null where the mean size is within the margin. Agreement between methods doesn't show that they're right.", "quantities": [{"quantity": "the adsorption energy, in eV", "methods_and_checks": ["Plane-wave PAW DFT on slabs in the DFT code, with no zero-point terms. A learned potential proposed the structures, r²SCAN+rVV10 converged them, and any other method is a single point on those. Where 17 saddles from the same search were set against experiments, mostly for small molecules on silicon and metals, r²SCAN+rVV10's energy from the gas was off by 0.38 eV on average (70% of their mean size), and too low in 16. Against seven measured activation energies of eliminations from silanes, halodisilanes and germanes in the gas, r²SCAN+rVV10 with zero-point terms was off by 0.18 eV on average (8%), and missed our mark on the changes between like reactions (0.28 eV off, or about 100% of their mean size). On those molecules ωB97M-V (7%) and CCSD(T) (5%) met our marks. The highest step of one atom's removal didn't predict the measured activation energies of eight whole etches of Si and SiO₂, and missed our mark. Three of those, all by halogens or their atoms, had a stage for which no path to a stable product was found, and the other five were off by 0.8 eV on average (about 80%). RPBE has no dispersion term, so can put a state that dispersion binds, as it does a large adsorbed molecule, far too high. The methods' agreement is therefore also counted without it. A value “on a cluster” is a hybrid's on the slab, corrected to the named method on a cluster that is cut from it, and so isn't independent of that hybrid's."], "members": [{"member": "amorphous SiO₂ with 4.1 OH per nm²; site 2; (*O)₂SiF₂; bond to *O (a back bond)", "note": "Its own record lists a doubt.", "r²SCAN+rVV10": -0.76, "CCSD(T) on a cluster": -0.65, "HSE06-D3(BJ)": -0.67, "rev-vdW-DF2": -0.68, "RPBE": -0.37, "ωB97M-V": -0.68}, {"member": "α-quartz SiO₂(0001) with 9.7 geminal silanols per nm²; site 1; (*O)₂SiF₂; bond to *O (a back bond)", "note": "Its own record lists a doubt. Its path starts with one bond already parted, for which no saddle was located.", "r²SCAN+rVV10": -0.7, "CCSD(T) on a cluster": -0.63, "HSE06-D3(BJ)": -0.62, "rev-vdW-DF2": -0.62, "RPBE": -0.36, "ωB97M-V": -0.64}], "agreement": {"margin": 0.03, "all methods but CCSD(T) on a cluster and RPBE": {"on_each_member's_sign": {"agree": 2, "disagree": 0}, "on_each_pair's_order": {"agree": 1, "disagree": 0}}, "all methods": {"on_each_member's_sign": {"agree": 2, "disagree": 0}, "on_each_pair's_order": {"agree": 0, "disagree": 0, "too_close_to_tell": 1}}, "HSE06-D3(BJ) against r²SCAN+rVV10": {"on_each_member's_sign": {"agree": 2, "disagree": 0}, "on_each_pair's_order": {"agree": 1, "disagree": 0}, "mean_difference": 0.085, "mean_absolute_difference_as_percent_of_the_mean_size": 11.6, "mean_absolute_difference_in_changes_between_members_as_percent_of_their_mean_size": 16.7}, "rev-vdW-DF2 against r²SCAN+rVV10": {"on_each_member's_sign": {"agree": 2, "disagree": 0}, "on_each_pair's_order": {"agree": 1, "disagree": 0}, "mean_difference": 0.08, "mean_absolute_difference_as_percent_of_the_mean_size": 11.0, "mean_absolute_difference_in_changes_between_members_as_percent_of_their_mean_size": 0.0}, "ωB97M-V against r²SCAN+rVV10": {"on_each_member's_sign": {"agree": 2, "disagree": 0}, "on_each_pair's_order": {"agree": 1, "disagree": 0}, "mean_difference": 0.07, "mean_absolute_difference_as_percent_of_the_mean_size": 9.6, "mean_absolute_difference_in_changes_between_members_as_percent_of_their_mean_size": 33.3}, "CCSD(T) on a cluster against r²SCAN+rVV10": {"on_each_member's_sign": {"agree": 2, "disagree": 0}, "on_each_pair's_order": {"agree": 0, "disagree": 0, "too_close_to_tell": 1}, "mean_difference": 0.09, "mean_absolute_difference_as_percent_of_the_mean_size": 12.3, "mean_absolute_difference_in_changes_between_members_as_percent_of_their_mean_size": 66.7}, "RPBE against r²SCAN+rVV10": {"on_each_member's_sign": {"agree": 2, "disagree": 0}, "on_each_pair's_order": {"agree": 0, "disagree": 0, "too_close_to_tell": 1}, "mean_difference": 0.365, "mean_absolute_difference_as_percent_of_the_mean_size": 50.0, "mean_absolute_difference_in_changes_between_members_as_percent_of_their_mean_size": 83.3}}}, {"quantity": "the reaction energy, in eV", "methods_and_checks": ["Plane-wave PAW DFT on slabs in the DFT code, with no zero-point terms. A learned potential proposed the structures, r²SCAN+rVV10 converged them, and any other method is a single point on those. Where 17 saddles from the same search were set against experiments, mostly for small molecules on silicon and metals, r²SCAN+rVV10's energy from the gas was off by 0.38 eV on average (70% of their mean size), and too low in 16. Against seven measured activation energies of eliminations from silanes, halodisilanes and germanes in the gas, r²SCAN+rVV10 with zero-point terms was off by 0.18 eV on average (8%), and missed our mark on the changes between like reactions (0.28 eV off, or about 100% of their mean size). On those molecules ωB97M-V (7%) and CCSD(T) (5%) met our marks. The highest step of one atom's removal didn't predict the measured activation energies of eight whole etches of Si and SiO₂, and missed our mark. Three of those, all by halogens or their atoms, had a stage for which no path to a stable product was found, and the other five were off by 0.8 eV on average (about 80%). RPBE has no dispersion term, so can put a state that dispersion binds, as it does a large adsorbed molecule, far too high. The methods' agreement is therefore also counted without it. A value “on a cluster” is a hybrid's on the slab, corrected to the named method on a cluster that is cut from it, and so isn't independent of that hybrid's."], "members": [{"member": "amorphous SiO₂ with 4.1 OH per nm²; site 2; (*O)₂SiF₂; bond to *O (a back bond)", "note": "Its own record lists a doubt. It's to the lowest product found, which is at another bond or site than the path. The path's own is -0.37 eV in r²SCAN+rVV10.", "r²SCAN+rVV10": -0.53, "CCSD(T) on a cluster": -0.45, "HSE06-D3(BJ)": -0.48, "rev-vdW-DF2": -0.53, "RPBE": -0.58, "ωB97M-V": -0.48}, {"member": "α-quartz SiO₂(0001) with 9.7 geminal silanols per nm²; site 1; (*O)₂SiF₂; bond to *O (a back bond)", "note": "Its own record lists a doubt. It's to the lowest product found, which is at another bond or site than the path. The path's own is -0.07 eV in r²SCAN+rVV10.", "r²SCAN+rVV10": -0.45, "CCSD(T) on a cluster": -0.3, "HSE06-D3(BJ)": -0.27, "rev-vdW-DF2": -0.29, "RPBE": 0.1, "ωB97M-V": -0.37}], "agreement": {"margin": 0.03, "all methods but CCSD(T) on a cluster and RPBE": {"on_each_member's_sign": {"agree": 2, "disagree": 0}, "on_each_pair's_order": {"agree": 1, "disagree": 0}}, "all methods": {"on_each_member's_sign": {"agree": 1, "disagree": 1}, "on_each_pair's_order": {"agree": 1, "disagree": 0}}, "HSE06-D3(BJ) against r²SCAN+rVV10": {"on_each_member's_sign": {"agree": 2, "disagree": 0}, "on_each_pair's_order": {"agree": 1, "disagree": 0}, "mean_difference": 0.115, "mean_absolute_difference_as_percent_of_the_mean_size": 23.5, "mean_absolute_difference_in_changes_between_members_as_percent_of_their_mean_size": 162.5}, "rev-vdW-DF2 against r²SCAN+rVV10": {"on_each_member's_sign": {"agree": 2, "disagree": 0}, "on_each_pair's_order": {"agree": 1, "disagree": 0}, "mean_difference": 0.08, "mean_absolute_difference_as_percent_of_the_mean_size": 16.3, "mean_absolute_difference_in_changes_between_members_as_percent_of_their_mean_size": 200.0}, "ωB97M-V against r²SCAN+rVV10": {"on_each_member's_sign": {"agree": 2, "disagree": 0}, "on_each_pair's_order": {"agree": 1, "disagree": 0}, "mean_difference": 0.065, "mean_absolute_difference_as_percent_of_the_mean_size": 13.3, "mean_absolute_difference_in_changes_between_members_as_percent_of_their_mean_size": 37.5}, "CCSD(T) on a cluster against r²SCAN+rVV10": {"on_each_member's_sign": {"agree": 2, "disagree": 0}, "on_each_pair's_order": {"agree": 1, "disagree": 0}, "mean_difference": 0.115, "mean_absolute_difference_as_percent_of_the_mean_size": 23.5, "mean_absolute_difference_in_changes_between_members_as_percent_of_their_mean_size": 87.5}, "RPBE against r²SCAN+rVV10": {"on_each_member's_sign": {"agree": 1, "disagree": 1}, "on_each_pair's_order": {"agree": 1, "disagree": 0}, "mean_difference": 0.25, "mean_absolute_difference_as_percent_of_the_mean_size": 61.2, "mean_absolute_difference_in_changes_between_members_as_percent_of_their_mean_size": 750.0}}}]}